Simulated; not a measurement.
{"formula": "Mg2WMoO6", "space_group": "P2_1/c", "property": "band gap and magnetic moments under pressure", "method": {"name": "r²SCAN+U (U = 3 eV on W and 2.7 eV on Mo), from cells of slightly less and more volume with the shape and atoms relaxed, at 0 K", "program": "dft", "known_error": "In our tests of r²SCAN on nine mostly stiff crystals without moments, the gap's dE/d ln V was on average 1.0 eV from the measured one and its dE/dP 7 meV per GPa, though a soft crystal's error per GPa can be many times that, and those tests say nothing of a magnet's slopes."}, "notes": ["The slopes leave out spin–orbit coupling, which can change them.", "The remaining notes are on the crystal's structure and ground state.", "The gap in r²SCAN+U may be too narrow, but a U on Mo or W can also open a gap in a crystal that is really a metal.", "The magnetic orders were compared without spin–orbit coupling, which is strong on W, and can change which is lowest.", "r²SCAN+U can choose the wrong magnetic order, or give one to a crystal that really has none."], "caution": "Some of these results are doubtful; see the notes after them.", "structure": {"cell": {"a": 5.242, "b": 5.377, "c": 9.264, "beta": 124.12}, "sites": [["Mg", "4e", 0.2685, 0.0354, 0.7583], ["W", "2a", 0, 0, 0], ["Mo", "2d", 0.5, 0, 0.5], ["O", "4e", 0.081, 0.1844, 0.4189], ["O", "4e", 0.2612, 0.6618, 0.4444], ["O", "4e", 0.3674, 0.098, 0.2407]], "relaxed_in": "r²SCAN+U (U = 3 eV on W and 2.7 eV on Mo)", "starting_structure": "a calculated one from the Alexandria database"}, "values": {"gap_slope_with_pressure_meV_per_GPa": -2.7, "gap_slope_with_log_volume_eV": 0.52, "least_direct_gap_slope_with_log_volume_eV": 0.52, "log_moment_slope_with_log_volume": 0.09, "hydrostatic_bulk_modulus_GPa": 191}, "ground_state": {"method": "r²SCAN+U", "program": "dft", "energy_above_hull_meV_per_atom": 83, "band_gap_eV": 1.49, "band_gap_with_spin_orbit_eV": 1.49, "magnetic_order": "ferromagnetic"}, "notes_on_the_results": {"notes": ["With 2% less and more volume (steps of 0.02 in ln V), and the shape and atoms relaxed, in the same magnetic order, the pressure changes by +3.97 and −3.66 GPa, which is a bulk modulus of 191 GPa. Each 1% of volume changes a by 0.35%, b by 0.25% and c by 0.39%, and the angles too.", "The r²SCAN+U gap changes by −11 meV when squeezed and by +9 meV when stretched, so dE/d ln V is 0.52 eV and dE/dP is −2.7 meV per GPa.", "The gap stays direct, so the least direct gap has nearly the same slope.", "The integral of the spin density's size, which is 0.41 μB per atom, changes by −0.17% when squeezed and by +0.18% when stretched, so d ln m/d ln V is 0.09. The net moment doesn't change.", "A slope of under 1 eV in the volume is within the method's error, so even its sign is unsure.", "The remaining notes are on the crystal's structure and ground state.", "Another structure of this formula, one from the Materials Project in space group P1, lies 24 meV per atom below the crystal.", "The lowest calculated mixture of competing phases rests on the fitted energy of W, with which that metal's compounds are usually off by 0.1 eV for each of its atoms, and seldom by over 0.3. Alloys and other metal-rich compounds of W are left out in r²SCAN+U, and one of them might lower the mixture."]}, "run_times": {"this_property": ["r²SCAN+U relaxation in a fixed cell, 7 runs (20 atoms, 200 k-points, spin-polarised): from 13 s (1 step) to 86 s (5 steps) on 16 vCPUs, summing to 6.0 min.", "r²SCAN+U single point with band energies, 3 runs (20 atoms, 200 k-points, spin-polarised): from 13 s (bands at 67 k-points) to 50 s (bands at 69 k-points) on 16 vCPUs, summing to 1.8 min.", "Together these used 2.1 vCPU-hours."]}}